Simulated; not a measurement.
{"formula": "RbLuO2", "space_group": "R-3m", "property": "point defect", "of": {"defect": "interstitial Lu"}, "method": {"name": "HSE06 supercell at one k-point, with the atoms held where r²SCAN left them after a search in PBEsol, and corrected for its size", "program": "VASP 6.6.1, with our DFT code for the band gap and the permittivities, and pydefect 0.10.1 for the correction"}, "notes": ["Charges from +3 to +1 were calculated, in a supercell of 48 atoms whose images lie 9.6 Å apart. There, at one mean-value k-point, away from Γ, VASP relaxed nine defect structures with PBEsol, and then, with r²SCAN, the best at each charge that the defect held. A relaxation stops, often at its first step in the second functional, once it is predicted to gain under 4 meV more in the first or 8 meV in the second, and that gain is counted. One that runs out of steps may have up to 50 meV left. The size correction (after Kumagai and Oba) uses a static permittivity of 9.8 to 16.7 by axis.", "Only its likeliest places were calculated, so a lower one may have been missed. Only the nearest neighbours are listed, so longer bonds may be left out.", "The remaining notes are on the crystal's structure and ground state.", "The gap in r²SCAN is typically 20 to 30% too narrow, by our tests."], "caution": "Some of these results are doubtful; see the notes after them.", "structure": {"cell": {"a": 3.4, "c": 19.464}, "sites": [["Rb", "3a", 0, 0, 0], ["Lu", "3b", 0, 0, 0.5], ["O", "6c", 0, 0, 0.2246]], "relaxed_in": "r²SCAN", "starting_structure": "a measured one from the Crystallography Open Database"}, "values": {"host_band_gap_eV": 5.02, "stable_charges": null, "transition_levels": [{"charges": "+3/+1", "above_valence_band_eV": 3.31, "below_conduction_band_eV": 1.71}, {"charges": "+1/0", "above_valence_band_eV": null, "below_conduction_band_eV": null}]}, "ground_state": {"method": "r²SCAN", "program": "our DFT code", "energy_above_hull_meV_per_atom": 0, "magnetic_order": "none"}, "notes_on_the_results": {"notes": ["VASP then ran HSE06 on three of the defect's structures and on the perfect cell, with the atoms held. Those are the states that were stable in r²SCAN or might become so, and the hybrid hasn't tested any other charge. The valence-band top is the perfect cell's highest level, moved by r²SCAN's step from its k-point to the true top, and the gap of 5.0 eV is HSE06's by our DFT code.", "The study in r²SCAN has these doubts. No charge more negative than +1 was calculated. The defect may rearrange again to take more carriers, so which of those are stable isn't known. The hybrid ran only on its structures, so a level beside a charge of 0 isn't settled here either.", "As the Fermi level rises through the gap, the defect's charge seems to go from +3 to +1, then 0. (+3/+1) lies 3.31 eV above the valence-band top and 1.71 eV below the conduction-band bottom. It takes more than one electron at once (negative U), and there the charge +2 lies 0.44 eV higher. (+1/0) isn't settled: at a charge of 0, its electron might trap itself in so polar a crystal, and no distortion that would trap it was calculated. It isn't known whether the defect can turn negative.", "Counting from the valence-band top, the study from r²SCAN's energies, in the same gap, has (+3/+1) at 3.28 eV; (+1/0) not settled. Not all of that study's levels are settled.", "At a charge of +3, it has 4 O at 2.09 to 2.26 Å, and one O atom has moved 0.7 Å towards it. At a charge of +1, it has 3 O at 2.09 Å, and one Lu atom has moved 1.3 Å away from it.", "HSE06 often makes so wide a gap too narrow, by a few tenths of an eV or, in the widest, by over 2 eV, so levels may lie further from one edge or both than is given, and one just inside the true gap may be missed.", "Another form of this crystal is 2 meV per atom lower, so this one may be unstable to a distortion that this supercell can't hold."], "on_the_method": {"known_error": "This sort of defect wasn't checked systematically, but donors' levels deeper than 0.1 eV were 0.3 eV from measured ones on average, and anion vacancies' 0.5 eV."}}, "run_times": {"this_property": ["Our DFT code, r²SCAN single point (4 atoms, 196 k-points): 6 s on 4 vCPUs (Intel Xeon).", "Our DFT code, HSE06 single point with band energies (4 atoms, 100 k-points, bands at 1 k-point): 11 s on 16 vCPUs (Intel Xeon).", "Our DFT code, r²SCAN single point with band energies (4 atoms, 432 k-points, bands at 4 k-points): 5 s on 4 vCPUs (Intel Xeon).", "Our DFT code, r²SCAN DFPT Γ-point phonons, permittivity and Born charges with their ground state (4 atoms, 196 k-points, further k-points of its own for the field's response): 21 s on 4 vCPUs (AMD EPYC).", "pydefect, finite-size charge corrections, 15 runs: 2 to 3 s each on 4 vCPUs, summing to 33 s.", "Its runs, timed or not, include those on the perfect crystal, and the semilocal search for the defect's structures."]}}